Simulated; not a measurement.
{"formula": "LiHSeO3", "space_group": "P2_12_12_1", "property": "large polarons", "method": {"name": "r²SCAN, by Fröhlich's model and Feynman's solution of it, from the band masses, the Born charges and the vibrations at Γ", "program": "dft", "known_error": "In our tests on six simple semiconductors and halides, the electrons' coupling lay within 20% of the value that follows from measurements in five (listed by Devreese, arXiv:cond-mat/0004497) and was half of it in CuCl (whose measured phonon we took from memory), and holes, edges of d or f bands and compounds of Pb, Bi or Po weren't tested."}, "notes": ["Spin–orbit coupling is left out. Where an edge is made of the levels of Se, other than s levels, it can change that carrier's mass severalfold, and the other values change with the mass.", "Masses are in electron masses, at the polar phonons' energy from each band edge, and α is the Fröhlich coupling. The model leaves out short-range forces, which can trap a carrier whatever its α.", "Here k is in the reciprocal vectors of the cell that is given.", "The remaining notes are on the crystal's structure and ground state.", "The gap in r²SCAN is typically 20 to 30% too narrow, by our tests."], "caution": "Some of these results are doubtful; see the notes after them.", "structure": {"cell": {"a": 5.058, "b": 5.223, "c": 11.191}, "sites": [["Li", "4a", 0.0067, 0.0666, 0.1671], ["H", "4a", 0.0174, 0.0626, 0.5803], ["Se", "4a", 0.1182, 0.4845, 0.6027], ["O", "4a", 0.1424, 0.4135, 0.1929], ["O", "4a", 0.1808, 0.1437, 0.6155], ["O", "4a", 0.2366, 0.5422, 0.4658]], "relaxed_in": "r²SCAN", "starting_structure": "a calculated one from the Materials Project"}, "values": {"electron_frohlich_coupling": 5.93, "electron_polaron_binding_meV": null, "electron_polaron_mass_m_e": null, "hole_frohlich_coupling": 6.68, "hole_polaron_binding_meV": null, "hole_polaron_mass_m_e": null, "mean_longitudinal_polar_phonon_meV": 54}, "ground_state": {"method": "r²SCAN", "program": "dft", "energy_above_hull_meV_per_atom": 0, "magnetic_order": "none"}, "notes_on_the_results": {"notes": ["ε∞ is 2.66 and ε₀ is 5.53, and 1/ε∞ − 1/ε₀, as a mean over directions, is 0.196. The longitudinal polar modes that screen most lie between 10 and 115 meV. One mean stands for them only roughly.", "Electrons, at a point near k = (0.01, 0.45, 0): the conductivity mass is 2.4, and α uses ⟨√m⟩² = 2.9. Summed over the polar modes, α is 5.93, and with a mean phonon of 54 meV the length √(ħ/2mω) is 4.9 Å. The polaron is bound by 357 meV, and its mass is 18. By direction and band, the masses run from about 2.0 to 6.2 or more, so one mass stands for them only roughly. The polaron's binding and mass count as no value, since so strongly coupled a carrier may well trap itself and hop, which a large polaron's model doesn't describe.", "Holes, at the zone-boundary point k = (0.5, 0, 0): the conductivity mass is 4.7, and α uses ⟨√m⟩² = 3.6, over 2 bands. Summed over the polar modes, α is 6.68, and with a mean phonon of 53 meV the length √(ħ/2mω) is 4.4 Å. The polaron is bound by 408 meV, and its mass is 58. The bands' mixing, which is left out, would make the polaron heavier. By direction and band, the masses run from about 1.4 to 8.8 or more, so one mass stands for them only roughly. The polaron's binding and mass count as no value, since so strongly coupled a carrier may well trap itself and hop, which a large polaron's model doesn't describe.", "Each band within 0.12 eV of an edge is calculated out to 0.4 Å⁻¹ from it, and interpolated smoothly between the calculated directions. The conductivity mass is from the carriers' mean squared speed in those bands, by Boltzmann's weights. Their kT is set to two fifths of the phonons' energy, so that a parabolic band's current would be carried at that energy.", "For the coupling and the range of masses, a band is taken as a parabola in each direction, which understates α and the polaron's mass where it flattens further out. Where it doesn't reach the phonons' energy, the parabola is fitted where it comes nearest to that, and is rough. In the coupling, a split-off band counts by its Boltzmann factor at 300 K, or is left out if it's over 0.04 eV away and flat in some direction. A polaron's mass is the conductivity mass times the factor that Feynman's whole solution gives for the ellipsoid that best fits its band."]}, "run_times": {"this_property": ["r²SCAN DFPT Γ-point phonons, permittivity and Born charges with their ground state (24 atoms, 32 k-points, further k-points of its own for the field's response): 65 s on 16 vCPUs (Intel Xeon).", "r²SCAN single point with band energies, 2 runs (24 atoms, 32 k-points): 13 s (bands at 56 k-points) and 36 s (bands at 197 k-points) on 16 vCPUs (AMD EPYC).", "r²SCAN single point with band energies (24 atoms, 32 k-points, bands at 1 k-point): 13 s on 4 vCPUs (AMD EPYC).", "Together these used 31 vCPU-minutes."]}}